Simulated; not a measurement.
{"formula": "Pd4Au3Zn2", "space_group": "C2/m", "property": "Bader charges", "method": {"name": "r²SCAN, with Bader's analysis of the density", "program": "our DFT code", "known_error": "In our tests on over 100 crystals, our DFT code's and VASP's mean charges of an element differed by 0.01 e in the median, and by about 0.3 e at most, in perchlorates, where our DFT code's match a calculation with all the electrons."}, "notes": ["Sites are numbered by element in the order of the structure's list, and are given only where an element's atoms differ by 0.05 e or more.", "A Bader charge is not an oxidation state: in a salt it's usually smaller, and in an alloy it also counts how the atoms share the space.", "Our own script averages the atoms' charges, and gives any maximum of the density on a bond between two like atoms of a non-metal or metalloid to those atoms.", "Electrons between the atoms, as in an electride, count as an atom's unless the density has a maximum there.", "The values leave out spin–orbit coupling."], "values": {"mean_charges_e": {"Pd": -0.12, "Au": -0.26, "Zn": 0.63}, "charges_of_unlike_sites_e": {"Pd1": -0.09, "Pd2": -0.15, "Au1": -0.33, "Au2": -0.22}, "mean_basin_volumes_Å3": {"Pd": 15.8, "Au": 17.8, "Zn": 11.4}}, "structure": {"cell": {"a": 8.729, "b": 3.931, "c": 8.443, "beta": 105.99}, "sites": [["Pd", "4i", 0.0064, 0, 0.3281], ["Pd", "4i", 0.3315, 0, 0.1132], ["Au", "2a", 0, 0, 0], ["Au", "4i", 0.3351, 0, 0.442], ["Zn", "4i", 0.3308, 0, 0.7857]], "relaxed_in": "r²SCAN", "starting_structure": "a calculated one from the Alexandria database"}, "ground_state": {"method": "r²SCAN", "program": "our DFT code", "energy_above_hull_meV_per_atom": 54, "magnetic_order": "none"}, "run_times": {"this_property": ["Our DFT code, r²SCAN single point with Bader charges (9 atoms, 675 k-points): 15 s on 16 vCPUs (AMD EPYC)."]}}